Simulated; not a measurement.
{"formula": "RbTlCuI3", "space_group": "Cmcm", "property": "relaxed structure and formation energy", "method": {"name": "r²SCAN+rVV10", "program": "our DFT code"}, "notes": ["A learned potential took the relaxation's first steps, and DFT finished it. No distortion of lower symmetry was looked for, except any that an order of spins or orbitals brings, so the crystal may be unstable against one.", "The values with spin–orbit coupling rest on a further run, with no atom moved. All the others leave it out. In our tests on six compounds, our DFT code and VASP differed by 0.01 eV per atom on average in the coupling's effect on the formation energy.", "The hull is built from a list of measured and predicted phases of these elements, in the same method. Most of those were relaxed by a learned potential and then loosely by DFT, which in a few left the potential's cell as it was.", "In our tests the cohesive energies of 22 transition metals missed by 0.4 eV per atom on average, and a compound carries its elements' errors in proportion.", "Without spin–orbit coupling, which lowers free atoms of Tl, Pb, Bi and Po, the cohesive energy is too high.", "A label such as I1 counts that element's sites, in the structure's order.", "The formation energy is relative to bcc Rb, hcp Tl, fcc Cu and solid I₂.", "Our list of phases has no other structure of this formula, so none was compared.", "r²SCAN binds monovalent Cu in halides too weakly against divalent Cu and the metal, by 0.3 to 0.5 eV for each Cu atom in our tests against measurement. So it makes the real CuCl, CuBr and CuI unstable, and halides with less Cu too stable.", "r²SCAN+rVV10 puts Cu's and Ag's filled d levels too high, so such a compound's gap is typically 1 to 2 eV too narrow, and can close.", "With spin–orbit coupling a gap in r²SCAN+rVV10 is usually too narrow, so it needn't be nearer the real one than the gap without."], "structure": {"cell": {"a": 4.575, "b": 15.067, "c": 13.304}, "sites": [["Rb", "4c", 0, 0.2676, 0.25], ["Tl", "4a", 0, 0, 0], ["Cu", "4c", 0, 0.5575, 0.25], ["I", "4c", 0, 0.957, 0.25], ["I", "8f", 0, 0.3476, 0.586]], "relaxed_in": "r²SCAN+rVV10", "before_relaxation": {"source": "a calculated one from the Alexandria database", "space_group": "Cmcm", "cell": {"a": 4.695, "b": 15.49, "c": 13.865}, "sites": [["Rb", "4c", 0, 0.2625, 0.25], ["Tl", "4a", 0, 0, 0], ["Cu", "4c", 0, 0.5521, 0.25], ["I", "4c", 0, 0.9553, 0.25], ["I", "8f", 0, 0.3544, 0.592]]}}, "values": {"formation_energy_eV_per_atom": -0.832, "energy_above_hull_meV_per_atom": 51, "cohesive_energy_eV_per_atom": 2.78, "band_gap_eV": 2.57, "gap_is_direct": false, "least_direct_gap_eV": 2.61, "density_g_per_cm3": 5.32, "volume_Å3_per_atom": 38.21, "magnetic_order": "none", "formation_energy_with_spin_orbit_eV_per_atom": -0.795, "band_gap_with_spin_orbit_eV": 2.28, "least_direct_gap_with_spin_orbit_eV": 2.31, "dimensions_of_bonding": 3, "is_polar": false, "nearest_neighbours_Å": {"Cu–I": 2.61, "Tl–I": 3.39, "Rb–I": 3.61}, "neighbours": {"Rb": "6 I (4 at 3.61 and 2 at 3.66 Å) [RbI₆ trigonal prism]", "Tl": "6 I (2 at 3.39 and 4 at 3.44 Å) [TlI₆ octahedron, angles 79 to 101°]", "Cu": "4 I (2 at 2.61 and 2 at 2.74 Å) [CuI₄ tetrahedron]", "I1": "2 Cu at 2.74 Å (113° apart), 2 Tl at 3.39 Å and 2 Rb at 3.66 Å", "I2": "1 Cu at 2.61 Å, 2 Tl at 3.44 Å and 2 Rb at 3.61 Å"}, "shortest_distances_of_other_pairs_Å": {"Rb–Cu": 3.91}, "lowest_mixture_of_other_formulas": [{"formula": "Tl2CuI3", "space_group": "Pnnm", "share_of_atoms": 0.5, "formation_energy_eV_per_atom": -0.561, "structure_is_from": "the Materials Project"}, {"formula": "RbI", "space_group": "Fm-3m", "share_of_atoms": 0.333, "formation_energy_eV_per_atom": -1.71, "structure_is_from": "the Materials Project"}, {"formula": "Cu4I5", "space_group": "I-4", "share_of_atoms": 0.15, "formation_energy_eV_per_atom": -0.215, "structure_is_from": "OQMD"}, {"formula": "Cu", "share_of_atoms": 0.017}], "energy_above_that_mixture_meV_per_atom": 51}, "notes_on_the_results": {"notes": ["Through its 6 I, Tl shares edges with 2 Tl and 4 Cu, and corners with 2 Tl (Tl–I–Tl 158°). Through its 4 I, Cu shares edges with 4 Tl, and corners with 2 Cu (Cu–I–Cu 113°). That count leaves out Rb.", "No moments survive from a start with parallel spins.", "The band gap is indirect, from a point near k = (0.07, 0, 0.34) to Γ. At their nearest, the two edges' k-points lie 0.18 Å⁻¹ apart. The least direct gap lies at a point near k = (0, 0.19, 0). Here k is in the reciprocal axes of the conventional cell."], "on_the_method": {"known_error": "On compounds with a large volume per atom in our tests, it missed measured formation enthalpies by 0.06 eV per atom and volumes by 1.7% on average. Its competing phases and elements may have used any of our builds. Put on one zero, their energies agreed within 0.13 meV per atom in nine of ten, but about one magnetic run in fifty ended in another state."}}, "run_times": {"relaxation_and_ground_state": ["The learned potential PET-MAD, first guess at the structure, which DFT may not use (12 atoms): 19 s on 4 vCPUs (AMD EPYC).", "Our DFT code, r²SCAN+rVV10 single point, 2 runs (12 atoms): 12 s (12 k-points) and 27 s (24 k-points, spin-polarised) on 4 vCPUs (Intel Xeon).", "Our DFT code, r²SCAN+rVV10 relaxation, 2 runs (12 atoms): 8 s (96 k-points, 2 steps) and 23 s (24 k-points, 7 steps) on 16 vCPUs.", "Our DFT code, r²SCAN+rVV10 single point with band energies, 2 runs (12 atoms, 24 k-points): 6 s (bands at 24 k-points) and 9 s (bands at 44 k-points) on 16 vCPUs.", "Our DFT code, r²SCAN+rVV10 single point with band energies, 2 runs (12 atoms, 24 k-points): 22 s (bands at 11 k-points) and 33 s (bands at 20 k-points) on 4 vCPUs (Intel Xeon).", "Our DFT code, r²SCAN+rVV10+SOC single point with band energies, 2 runs (12 atoms, 12 k-points): 21 s (bands at 14 k-points) and 31 s (with a search for the band edges over many further k-points) on 16 vCPUs (Intel Xeon).", "Together these used 34 vCPU-minutes."]}}